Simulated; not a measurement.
{"material": "Fm-3m HfC(100) on Pm-3m HoTl(100)", "family": "joints between two conductors", "design": {"substrate": "HoTl", "film": "HfC", "fit": 1}, "method": "One abrupt interface between two stoichiometric slabs in vacuum, at 0 K, with the film strained to the substrate. Indices are on the axes of each space group's standard setting. Each crystal was relaxed beforehand in r²SCAN+rVV10 in VASP. The learned potential PET-MAD ranked its faces and endings, and with D3 chose the arrangement, and but for magnetic metals and some other magnets set the film's thinning and inner displacements and each slab's far face, which DFT holds as they are. r²SCAN+rVV10 in our DFT code (PAW, 480 eV, dipole correction) relaxed up to 6 Å on each side of the interface, and the same atoms of each slab alone, for up to three pairs of endings. The values are those of the pair with the highest work of separation less the cost of its two cuts, which is the potential's less what the bare slabs gain in DFT.", "check_against_measurements": {"summary": "The works were compared with published values for 30 pairs. The 6 pairs of solid elements, whose values rest on estimated surface energies, were 0.27 J/m² off (root mean square), but the 24 of a metal on a carbide, nitride or boride, mostly measured as liquid drops and then raised by 28% (the median by which the solid metals' calculated surface energies exceed their liquids' measured surface tensions), were 1.3 J/m² too high on average, and their differences hardly beat predicting none (1.15 against 1.26 J/m²). The work functions of 41 faces, nearly all of elements, were 0.31 eV off, and 0.11 eV too low on average. Works between other compounds, and the distance, are unchecked. About a fifth of the library was added after this comparison: most of its magnets, ordered alloys and semimetals, every crystal of over 24 atoms, and those with Pr, Nd or a noble gas.", "properties": {"work of separation": {"bar": "missed, with an error in a change of 1.18 J/m², against a bar of 0.45 and 1.44 for predicting no change", "least_change_taken_as_resolved": "1.45 J/m²"}, "contact potential": {"bar": "missed, with an error in a change of 0.41 eV, against a bar of 0.30 and 0.82 for predicting no change", "least_change_taken_as_resolved": "0.45 eV"}}}, "warnings": ["The 4f electrons of Ho are held in the core, as for a trivalent atom, by pslibrary's PAW files with an added f projector that was set by agreement with VASP.", "Nothing tests how far the two crystals would react in time, or whether this interface could be grown. Other faces, endings or oxygen contents can give very different values."], "caution": "Some of these results are doubtful; see the notes after them.", "substrate": {"formula": "HoTl", "space_group": "Pm-3m", "lattice_lengths_A": [3.731, 3.731, 3.731], "face": "(100)", "cells_in_the_ending": 1, "outer_planes_before_relaxing": "Ho, Tl at 1.9 Å", "on_the_relaxed_bare_face": "each element's outermost atom lies at a depth of 0.0 Å for Ho and 1.7 Å for Tl", "bare_work_function_eV": 3.5}, "film": {"formula": "HfC", "space_group": "Fm-3m", "lattice_lengths_A": [4.632, 4.632, 4.632], "face": "(100)", "cells_in_the_ending": 1, "outer_planes_before_relaxing": "HfC, HfC at 2.3 Å", "on_the_relaxed_bare_face": "each element's outermost atom lies at a depth of 0.0 Å for C and 0.0 Å for Hf", "note": "The lattice lengths are the unstrained crystal's, and the bare levels the strained film's.", "bare_work_function_eV": 4.14}, "fit": "5 cells of HfC(100) on 4 of HoTl(100), with [031] along [010], in 55.7 Å² and 82 atoms; the film is strained by +1.9% and +1.9% in the plane and −0.5% along its normal", "values": {"work_of_separation_J_per_m2": 2.62, "shortest_distance_across_A": 2.4, "contact_potential_eV": 0.64}, "standard_errors": {}, "definitions": {"work_of_separation_J_per_m2": "The energy to part the interface into two relaxed slabs, with the film still strained.", "shortest_distance_across_A": "The shortest distance between an atom of the substrate and one of the film.", "contact_potential_eV": "The film's work function less the substrate's, on the bare faces that join."}, "search": ["the learned potential PET-MAD, with D3's dispersion, relaxed 32 placings of 2 pairs of endings, and has a work of separation of 2.59 J/m² for this one", "HoTl ends, before relaxing and in one cell of its face, in Ho, Tl at 1.9 Å", "HfC ends, before relaxing and in one cell of its face, in HfC, HfC at 2.3 Å", "the potential has no spin, and was given Y in place of Ho"], "other_endings": ["in the same DFT with HoTl ending in Tl, Ho at 1.9 Å, which ranks 1.05 J/m² behind: contact potential +0.05 eV and work of separation 1.54 J/m², with a bare work function of 4.09 eV for HoTl and C–Ho nearest across (its joined cell's furthest atom, of Ho, moved 2.14 Å; less sure, for a rearranged joined cell and the start of a reaction or of mixing)"], "bonding": "shortest distance across 2.40 Å (C–Ho, the film's atom first); contacts within 1.17 times their covalent radii and 0.7 Å of both atoms' shortest: C–Ho 7.2 per nm² at 2.40 Å", "structure": {"cell_A": [[7.462, 0.0, 0.0], [0.0, 7.462, 0.0], [0.0, 0.0, 38.4]], "symbols": "Tl Ho Tl Ho Tl Ho Tl Ho Tl Ho Tl Ho Tl Ho Tl Ho Tl Ho Tl Ho Tl Ho Tl Ho Tl Ho Tl Ho Tl Ho Tl Ho Hf C Hf C Hf C Hf C Hf C Hf C Hf C Hf C Hf C Hf C Hf C Hf C Hf C Hf C Hf C Hf C Hf C Hf C Hf C Hf C Hf C Hf C Hf C Hf C Hf C", "substrate_atoms": 32, "positions_from_the_learned_potential_A": [[1.87, 1.86, 6.73], [0.0, 7.46, 8.46], [1.87, 1.87, 10.31], [0.0, 0.0, 12.26], [1.87, 1.87, 14.12], [7.42, 7.43, 16.06], [1.82, 1.86, 17.83], [0.41, 0.4, 20.03], [1.87, 5.59, 6.73], [0.0, 3.73, 8.46], [1.87, 5.6, 10.31], [0.0, 3.73, 12.26], [1.87, 5.6, 14.12], [0.02, 3.68, 16.05], [1.86, 5.56, 18.11], [7.0, 4.08, 20.03], [5.6, 1.86, 6.73], [3.73, 7.46, 8.46], [5.6, 1.87, 10.31], [3.73, 0.0, 12.26], [5.6, 1.87, 14.12], [3.69, 0.04, 16.1], [5.6, 1.82, 18.19], [4.19, 7.0, 20.03], [5.6, 5.59, 6.73], [3.73, 3.73, 8.46], [5.6, 5.6, 10.31], [3.73, 3.73, 12.26], [5.6, 5.6, 14.12], [3.77, 3.75, 16.1], [5.63, 5.58, 17.82], [3.33, 3.21, 20.03], [2.61, 0.31, 31.6], [1.87, 5.53, 31.67], [1.87, 5.53, 29.36], [2.61, 0.31, 29.41], [2.61, 0.31, 27.09], [1.87, 5.54, 27.09], [1.86, 5.53, 24.85], [2.61, 0.31, 24.79], [2.59, 0.33, 22.64], [1.86, 5.54, 22.35], [4.1, 4.79, 31.6], [3.36, 2.55, 31.67], [3.36, 2.55, 29.36], [4.1, 4.79, 29.41], [4.11, 4.79, 27.09], [3.36, 2.55, 27.09], [3.37, 2.56, 24.83], [4.11, 4.79, 24.78], [4.12, 4.81, 22.64], [3.36, 2.57, 22.4], [7.09, 6.28, 31.6], [6.34, 4.04, 31.67], [6.34, 4.04, 29.36], [7.09, 6.28, 29.41], [7.09, 6.28, 27.09], [6.34, 4.04, 27.09], [6.35, 4.03, 24.83], [7.09, 6.27, 24.78], [7.07, 6.26, 22.64], [6.35, 4.04, 22.4], [1.12, 3.3, 31.6], [0.37, 1.05, 31.67], [0.38, 1.06, 29.36], [1.12, 3.29, 29.41], [1.12, 3.3, 27.09], [0.38, 1.06, 27.09], [0.36, 1.05, 24.83], [1.12, 3.29, 24.78], [1.14, 3.28, 22.64], [0.37, 1.05, 22.4], [5.6, 1.8, 31.6], [4.85, 7.02, 31.67], [4.85, 7.03, 29.36], [5.6, 1.8, 29.41], [5.6, 1.8, 27.09], [4.85, 7.03, 27.09], [4.84, 7.04, 24.83], [5.6, 1.8, 24.75], [5.6, 1.81, 22.56], [4.84, 7.03, 22.4]], "relaxed_positions_A": [[1.87, 1.86, 6.73], [0.0, 7.46, 8.46], [1.87, 1.87, 10.31], [0.0, 0.0, 12.26], [1.87, 1.87, 14.12], [7.41, 7.44, 16.08], [1.84, 1.87, 17.78], [0.49, 0.54, 20.15], [1.87, 5.59, 6.73], [0.0, 3.73, 8.46], [1.87, 5.6, 10.31], [0.0, 3.73, 12.26], [1.87, 5.6, 14.12], [0.01, 3.67, 16.08], [1.86, 5.58, 18.12], [6.86, 4.16, 20.14], [5.6, 1.86, 6.73], [3.73, 7.46, 8.46], [5.6, 1.87, 10.31], [3.73, 0.0, 12.26], [5.6, 1.87, 14.12], [3.71, 0.06, 16.11], [5.59, 1.83, 18.21], [4.32, 6.92, 20.15], [5.6, 5.59, 6.73], [3.73, 3.73, 8.46], [5.6, 5.6, 10.31], [3.73, 3.73, 12.26], [5.6, 5.6, 14.12], [3.79, 3.74, 16.11], [5.62, 5.59, 17.78], [3.25, 3.08, 20.15], [2.61, 0.32, 31.68], [1.87, 5.54, 31.75], [1.87, 5.54, 29.44], [2.61, 0.31, 29.49], [2.61, 0.32, 27.17], [1.87, 5.54, 27.17], [1.87, 5.54, 24.92], [2.61, 0.32, 24.85], [2.59, 0.32, 22.68], [1.87, 5.54, 22.5], [4.11, 4.79, 31.68], [3.36, 2.55, 31.75], [3.36, 2.55, 29.44], [4.1, 4.79, 29.49], [4.11, 4.79, 27.17], [3.36, 2.56, 27.17], [3.37, 2.56, 24.9], [4.11, 4.8, 24.85], [4.11, 4.81, 22.68], [3.36, 2.59, 22.5], [7.09, 6.29, 31.68], [6.34, 4.04, 31.75], [6.35, 4.05, 29.44], [7.09, 6.28, 29.49], [7.09, 6.29, 27.17], [6.35, 4.05, 27.17], [6.35, 4.04, 24.9], [7.09, 6.28, 24.85], [7.09, 6.27, 22.68], [6.38, 4.05, 22.49], [1.12, 3.3, 31.68], [0.37, 1.06, 31.75], [0.38, 1.06, 29.44], [1.12, 3.3, 29.49], [1.12, 3.3, 27.17], [0.38, 1.06, 27.17], [0.37, 1.06, 24.9], [1.13, 3.3, 24.85], [1.14, 3.3, 22.68], [0.37, 1.03, 22.49], [5.6, 1.81, 31.68], [4.85, 7.03, 31.75], [4.85, 7.03, 29.44], [5.6, 1.81, 29.49], [5.6, 1.81, 27.17], [4.85, 7.03, 27.17], [4.85, 7.04, 24.9], [5.6, 1.81, 24.81], [5.6, 1.81, 22.61], [4.82, 7.03, 22.5]], "largest_force_eV_per_A": 0.034}, "notes_on_the_results": {"known_limit": "Where our DFT code holds a lanthanide's 4f shell in the core, it uses pslibrary's PAW files with an added f projector. That projector was set by agreement with VASP, so a repeat in VASP isn't wholly independent. "}, "run_times": ["structure search with the learned potential PET-MAD and D3 (82 atoms): 84 s on 16 vCPUs (AMD EPYC).", "r²SCAN+rVV10 relaxation of a slab in our DFT code, 4 runs (32 to 82 atoms): 49 to 139 s each on 16 vCPUs (Intel Xeon).", "r²SCAN+rVV10 single point of a slab in our DFT code, 4 runs (32 to 82 atoms): 77 to 211 s each on 16 vCPUs (Intel Xeon).", "r²SCAN+rVV10 relaxation of a slab in our DFT code (82 atoms): 811 s on 16 vCPUs (Intel Xeon).", "r²SCAN+rVV10 single point of a slab in our DFT code (82 atoms): 575 s on 16 vCPUs (Intel Xeon)."]}